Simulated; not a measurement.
{"series": "XPS lines: Interstitials at interface 1, in a stack of monoclinic HfO₂(010) between TiN(001) electrodes with 3.7 more O per nm², by the element", "what_changes": "the element. The atom with the hole differs too, as each member says", "about": "These values are gathered from the members' own records, and the series may have further members that aren't given here. A pair of members is compared in the methods that have both. The methods disagree on it if two put it in opposite orders, each by more than any stated margin, and it's otherwise too close to tell if one is within that margin. Signs are counted likewise. A percentage is null where the mean size is within the margin. Agreement between methods doesn't show that they're right.", "quantities": [{"quantity": "the change that the defect makes in an atom's Hf 4f binding energy, in eV", "methods_and_checks": ["XPS binding energies by ΔSCF in VASP 6.6.1, with plane waves to 420 eV and PAW potentials, in the meta-GGA r²SCAN, the meta-GGA LAK and the GGA PBEsol, each self-consistent. A binding energy is the total energy with one core electron taken from one atom, less the ground state's, with the atoms held. The valence electrons relax about the hole. The hole is spherical and has no spin, and the other core electrons are frozen, so there are no multiplets, spin–orbit splittings, satellites or widths. The structures were relaxed beforehand in our DFT code's r²SCAN. The runs have the one k-point (¼, ¼, 0), 0.2 eV of Gaussian smearing and no spin. The electron goes to the Fermi level, so the cell stays neutral. The hole's periodic images are removed by this study's own model of a Gaussian charge between grounded plates, with the oxide's calculated optical permittivity. The metal's electrons screen the hole, partly on its own atom, whose gain is counted in the bands within about 1 eV of the Fermi level. Holes are made only in the metal and within about 5.5 Å of it, since in so small a cell a further one and its images can pull the oxide's conduction band down to the Fermi level. The defect has the lowest form that a search found near its site, from starts that were built by rule or proposed by learned potentials. It's named as it was built, and its bonds show what it became. Only a few of the added and near atoms have a hole. Most near ones were picked for a bond to an added atom or for the largest change of their potential in our DFT code, so they aren't typical. The Fermi level sets its charge. Its own images are removed by that model too, with the static permittivity and a charge that is fitted to the far atoms' levels. Each binding energy is calculated as a difference from the same line in a gas. A shift uses no measured value. Against measurements, this study's HSE06 values (r²SCAN's at metals) were off on average by 0.32 eV (28.4%) in 55 shifts of atoms at interfaces or defects (with the right sign in 50 of the 51 of 0.3 eV or more), 0.33 eV (12.1%) in 16 shifts between layers (with the right sign in 16 of the 16 of 0.3 eV or more) and 0.42 eV (42% of a typical shift of 1 eV) in 38 lines counted from another element's or from a metal's Fermi level. Our marks are 25% with nine right signs in ten for each of the first two groups, and 0.5 eV for the third. By those, the first misses. Without GeO₂'s values, whose miss led us to change Ge's PAW file, the first group was 0.29 eV (26.6%) off, and the first misses. 49 more measured values have no calculated one. A measured peak's assignment to a bonding is itself often inferred, and some were measured on another shell, as Ga's and Ge's 3d. As a test of the frozen core, HSE06's shifts between gas molecules were set against all-electron ΔSCF in PySCF: Hf 4f was, on average over 3 shifts, 0.29 eV (21%) too large. Each value is one atom's, in one small model, and atoms of one bonding differ by a few tenths of an eV in a glass. The core is frozen but for the hole."], "members": [{"member": "interstitial F, 2.6 Å into the monoclinic HfO₂(010) from the electrode's outer plane at interface 1: Hf130, bonded to the added F, with bonds to five O and one F", "note": "With the defect, 4 bonds beyond the defect's own atoms have formed or broken, so the changes include a rearrangement of the stack.", "r²SCAN": -0.21, "LAK": -0.22, "PBEsol": -0.2}, {"member": "interstitial F, 2.6 Å into the monoclinic HfO₂(010) from the electrode's outer plane at interface 1: Hf135, bonded to the added F, with bonds to five O and one F", "note": "With the defect, 4 bonds beyond the defect's own atoms have formed or broken, so the changes include a rearrangement of the stack. In LAK the hole on Hf135 in the clean stack takes much of an electron from the metal, so its line is a well-screened state's, up to about 1 eV under the poorly screened one.", "r²SCAN": -0.13, "LAK": -0.13, "PBEsol": -0.14}, {"member": "interstitial H, 2.2 Å into the monoclinic HfO₂(010) from the electrode's outer plane at interface 1: Hf129, 2.6 Å from the defect's centre, with bonds to six O", "note": "In LAK the hole on Hf129 with the defect takes much of an electron from the metal, so its line is a well-screened state's, up to about 1 eV under the poorly screened one.", "r²SCAN": 0.35, "LAK": 0.35, "PBEsol": 0.33}, {"member": "interstitial N, 1.7 Å into the monoclinic HfO₂(010) from the electrode's outer plane at interface 1: Hf130, bonded to the added N, with bonds to five O and one N", "note": "With the defect, 4 bonds beyond the defect's own atoms have formed or broken, so the changes include a rearrangement of the stack.", "r²SCAN": -1.05, "LAK": -1.07, "PBEsol": -0.99}, {"member": "interstitial O, 1.7 Å into the monoclinic HfO₂(010) from the electrode's outer plane at interface 1: Hf132, bonded to the added O, with bonds to six O", "note": "With the defect, 4 bonds beyond the defect's own atoms have formed or broken, so the changes include a rearrangement of the stack. In r²SCAN and LAK the hole on Hf132 with the defect takes much of an electron from the metal, so its line is a well-screened state's, up to about 1 eV under the poorly screened one.", "r²SCAN": -0.5, "LAK": -0.52, "PBEsol": -0.46}], "agreement": {"margin": 0.1, "all methods": {"on_each_member's_sign": {"agree": 5, "disagree": 0}, "on_each_pair's_order": {"agree": 9, "disagree": 0, "too_close_to_tell": 1}}, "LAK against r²SCAN": {"on_each_member's_sign": {"agree": 5, "disagree": 0}, "on_each_pair's_order": {"agree": 9, "disagree": 0, "too_close_to_tell": 1}, "mean_difference": -0.01, "mean_absolute_difference_as_percent_of_the_mean_size": 2.2, "mean_absolute_difference_in_changes_between_members_as_percent_of_their_mean_size": 1.9}, "PBEsol against r²SCAN": {"on_each_member's_sign": {"agree": 5, "disagree": 0}, "on_each_pair's_order": {"agree": 9, "disagree": 0, "too_close_to_tell": 1}, "mean_difference": 0.016, "mean_absolute_difference_as_percent_of_the_mean_size": 6.2, "mean_absolute_difference_in_changes_between_members_as_percent_of_their_mean_size": 6.6}}}, {"quantity": "the change that the defect makes in an atom's O 1s binding energy, in eV", "methods_and_checks": ["XPS binding energies by ΔSCF in VASP 6.6.1, with plane waves to 420 eV and PAW potentials, in the meta-GGA r²SCAN, the meta-GGA LAK and the GGA PBEsol, each self-consistent. A binding energy is the total energy with one core electron taken from one atom, less the ground state's, with the atoms held. The valence electrons relax about the hole. The hole is spherical and has no spin, and the other core electrons are frozen, so there are no multiplets, spin–orbit splittings, satellites or widths. The structures were relaxed beforehand in our DFT code's r²SCAN. The runs have the one k-point (¼, ¼, 0), 0.2 eV of Gaussian smearing and no spin. The electron goes to the Fermi level, so the cell stays neutral. The hole's periodic images are removed by this study's own model of a Gaussian charge between grounded plates, with the oxide's calculated optical permittivity. The metal's electrons screen the hole, partly on its own atom, whose gain is counted in the bands within about 1 eV of the Fermi level. Holes are made only in the metal and within about 5.5 Å of it, since in so small a cell a further one and its images can pull the oxide's conduction band down to the Fermi level. The defect has the lowest form that a search found near its site, from starts that were built by rule or proposed by learned potentials. It's named as it was built, and its bonds show what it became. Only a few of the added and near atoms have a hole. Most near ones were picked for a bond to an added atom or for the largest change of their potential in our DFT code, so they aren't typical. The Fermi level sets its charge. Its own images are removed by that model too, with the static permittivity and a charge that is fitted to the far atoms' levels. Each binding energy is calculated as a difference from the same line in a gas, and put on an absolute scale by the measured O 1s at 539.9 eV in H₂O (as given in Huang, J. Chem. Theory Comput., 20, 7990, 2024). A shift uses no measured value. Against measurements, this study's HSE06 values (r²SCAN's at metals) were off on average by 0.32 eV (28.4%) in 55 shifts of atoms at interfaces or defects (with the right sign in 50 of the 51 of 0.3 eV or more), 0.33 eV (12.1%) in 16 shifts between layers (with the right sign in 16 of the 16 of 0.3 eV or more) and 0.42 eV (42% of a typical shift of 1 eV) in 38 lines counted from another element's or from a metal's Fermi level. Our marks are 25% with nine right signs in ten for each of the first two groups, and 0.5 eV for the third. By those, the first misses. Without GeO₂'s values, whose miss led us to change Ge's PAW file, the first group was 0.29 eV (26.6%) off, and the first misses. 49 more measured values have no calculated one. A measured peak's assignment to a bonding is itself often inferred, and some were measured on another shell, as Ga's and Ge's 3d. Of the shifts in the first two groups, O's 12 were 0.50 eV (32.1%) off. As a test of the frozen core, HSE06's shifts between gas molecules were set against all-electron ΔSCF in PySCF: O 1s was, on average over 15 shifts, 0.02 eV (1%) off. Each value is one atom's, in one small model, and atoms of one bonding differ by a few tenths of an eV in a glass. The core is frozen but for the hole."], "members": [{"member": "interstitial F, 2.6 Å into the monoclinic HfO₂(010) from the electrode's outer plane at interface 1: O123, 2.5 Å from the defect's centre, with bonds to one Hf and one Ti", "note": "With the defect, 4 bonds beyond the defect's own atoms have formed or broken, so the changes include a rearrangement of the stack.", "r²SCAN": -0.57, "LAK": -0.59, "PBEsol": -0.55}, {"member": "interstitial H, 2.2 Å into the monoclinic HfO₂(010) from the electrode's outer plane at interface 1: O291, bonded to the added H, with bonds to one H, one Hf and one Ti", "r²SCAN": 2.03, "LAK": 2.15, "PBEsol": 1.85}, {"member": "interstitial O, 1.7 Å into the monoclinic HfO₂(010) from the electrode's outer plane at interface 1: O140, 3.1 Å from the defect's centre, with bonds to three Hf", "note": "With the defect, 4 bonds beyond the defect's own atoms have formed or broken, so the changes include a rearrangement of the stack.", "r²SCAN": 0.29, "LAK": 0.28, "PBEsol": 0.28}], "agreement": {"margin": 0.1, "all methods": {"on_each_member's_sign": {"agree": 3, "disagree": 0}, "on_each_pair's_order": {"agree": 3, "disagree": 0}}, "LAK against r²SCAN": {"on_each_member's_sign": {"agree": 3, "disagree": 0}, "on_each_pair's_order": {"agree": 3, "disagree": 0}, "mean_difference": 0.03, "mean_absolute_difference_as_percent_of_the_mean_size": 5.2, "mean_absolute_difference_in_changes_between_members_as_percent_of_their_mean_size": 5.4}, "PBEsol against r²SCAN": {"on_each_member's_sign": {"agree": 3, "disagree": 0}, "on_each_pair's_order": {"agree": 3, "disagree": 0}, "mean_difference": -0.0567, "mean_absolute_difference_as_percent_of_the_mean_size": 7.3, "mean_absolute_difference_in_changes_between_members_as_percent_of_their_mean_size": 7.7}}}, {"quantity": "the change that the defect makes in an atom's Ti 2p binding energy, in eV", "methods_and_checks": ["XPS binding energies by ΔSCF in VASP 6.6.1, with plane waves to 420 eV and PAW potentials, in the meta-GGA r²SCAN, the meta-GGA LAK and the GGA PBEsol, each self-consistent. A binding energy is the total energy with one core electron taken from one atom, less the ground state's, with the atoms held. The valence electrons relax about the hole. The hole is spherical and has no spin, and the other core electrons are frozen, so there are no multiplets, spin–orbit splittings, satellites or widths. The structures were relaxed beforehand in our DFT code's r²SCAN. The runs have the one k-point (¼, ¼, 0), 0.2 eV of Gaussian smearing and no spin. The electron goes to the Fermi level, so the cell stays neutral. The hole's periodic images are removed by this study's own model of a Gaussian charge between grounded plates, with the oxide's calculated optical permittivity. The metal's electrons screen the hole, partly on its own atom, whose gain is counted in the bands within about 1 eV of the Fermi level. Holes are made only in the metal and within about 5.5 Å of it, since in so small a cell a further one and its images can pull the oxide's conduction band down to the Fermi level. The defect has the lowest form that a search found near its site, from starts that were built by rule or proposed by learned potentials. It's named as it was built, and its bonds show what it became. Only a few of the added and near atoms have a hole. Most near ones were picked for a bond to an added atom or for the largest change of their potential in our DFT code, so they aren't typical. The Fermi level sets its charge. Its own images are removed by that model too, with the static permittivity and a charge that is fitted to the far atoms' levels. Each binding energy is calculated as a difference from the same line in a gas, and put on an absolute scale by the measured Ti 2p₃/₂ at 465.4 eV in TiCl₄ (as given in Kahk, Faraday Discuss., 236, 364, 2022). A shift uses no measured value. Against measurements, this study's HSE06 values (r²SCAN's at metals) were off on average by 0.32 eV (28.4%) in 55 shifts of atoms at interfaces or defects (with the right sign in 50 of the 51 of 0.3 eV or more), 0.33 eV (12.1%) in 16 shifts between layers (with the right sign in 16 of the 16 of 0.3 eV or more) and 0.42 eV (42% of a typical shift of 1 eV) in 38 lines counted from another element's or from a metal's Fermi level. Our marks are 25% with nine right signs in ten for each of the first two groups, and 0.5 eV for the third. By those, the first misses. Without GeO₂'s values, whose miss led us to change Ge's PAW file, the first group was 0.29 eV (26.6%) off, and the first misses. 49 more measured values have no calculated one. A measured peak's assignment to a bonding is itself often inferred, and some were measured on another shell, as Ga's and Ge's 3d. As a test of the frozen core, HSE06's shifts between gas molecules were set against all-electron ΔSCF in PySCF: Ti 2p was, in one shift, 0.29 eV (7%) too large. Each value is one atom's, in one small model, and atoms of one bonding differ by a few tenths of an eV in a glass. The core is frozen but for the hole."], "members": [{"member": "interstitial N, 1.7 Å into the monoclinic HfO₂(010) from the electrode's outer plane at interface 1: Ti118, bonded to the added N, with bonds to six N and one O", "note": "With the defect, 4 bonds beyond the defect's own atoms have formed or broken, so the changes include a rearrangement of the stack.", "r²SCAN": 0.12, "LAK": 0.12, "PBEsol": 0.09}, {"member": "interstitial O, 1.7 Å into the monoclinic HfO₂(010) from the electrode's outer plane at interface 1: Ti110, bonded to the added O, with bonds to five N and two O", "note": "With the defect, 4 bonds beyond the defect's own atoms have formed or broken, so the changes include a rearrangement of the stack.", "r²SCAN": 0.35, "LAK": 0.35, "PBEsol": 0.34}], "agreement": {"margin": 0.1, "all methods": {"on_each_member's_sign": {"agree": 1, "disagree": 0, "too_close_to_tell": 1}, "on_each_pair's_order": {"agree": 1, "disagree": 0}}, "LAK against r²SCAN": {"on_each_member's_sign": {"agree": 2, "disagree": 0}, "on_each_pair's_order": {"agree": 1, "disagree": 0}, "mean_difference": 0.0, "mean_absolute_difference_as_percent_of_the_mean_size": 0.0, "mean_absolute_difference_in_changes_between_members_as_percent_of_their_mean_size": 0.0}, "PBEsol against r²SCAN": {"on_each_member's_sign": {"agree": 1, "disagree": 0, "too_close_to_tell": 1}, "on_each_pair's_order": {"agree": 1, "disagree": 0}, "mean_difference": -0.02, "mean_absolute_difference_as_percent_of_the_mean_size": 8.5, "mean_absolute_difference_in_changes_between_members_as_percent_of_their_mean_size": 8.7}}}]}